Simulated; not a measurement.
{"material": "amorphous La₀.₆Al₀.₄O₁.₅ on InGaSb₂", "family": "amorphous insulators on silicon, germanium and other cubic channels", "design": {"channel": "InGaSb2", "host": "La", "guest": "Al", "share": 0.4, "nitrogen": 0}, "what": "one periodic stack of amorphous La₀.₆Al₀.₄O₁.₅ and InGaSb₂(001), with two interfaces", "formula": "Al26Ga24In24La40O111Sb40", "method": "A stack is periodic, with two abrupt interfaces on InGaSb₂(001), and has no native oxide, interlayer, hydrogen or fixed charge. Both of the channel's faces end in Ga and In. The insulator has just enough extra anions to take the electrons of the faces' cut bonds. The channel is an unstrained, ordered cell of eight atoms, and not a random alloy. The insulator was melted and quenched between the faces by the learned potential PET-MAD, with every mass set to 25 u, under restraints that keep the channel whole, its back bonds free of anions, the anions apart and the film unpolarised. Then r²SCAN relaxed it for up to about eight steps at one k-point, with the channel's inner planes held, and lined up the two sides by the potentials at their atoms. The insulator's edges are medians over 6 cells of the glass alone, which PET-MAD quenched and r²SCAN relaxed. They are from PBE0 with 1/ε∞ of exact exchange, in one snapshot of PET-MAD's zero-point and 300 K vibrations. The channel's edges are HSE06's at r²SCAN's lattice, with the valence edge raised as spin–orbit coupling raises r²SCAN's. The code is our DFT code, but for the channel's lattice and spin–orbit shift and the glass's ε∞, which are VASP's.", "check_against_measurements": {"summary": "This method failed its check, against internal photoemission from one group on 12 channels and photoemission from seven groups on silicon. Between channels, a change in the insulator's conduction edge over the channel's valence edge was 0.68 eV off (root mean square), where 0.5 was allowed and predicting no change gives 0.70. A change of insulator was 0.69 eV off for electrons, against 0.64, and 0.87 for holes, against 0.92. Without silica, both were about twice as far off as predicting no change. Against internal photoemission, the conduction edges of insulators other than silica lay 0.5 eV too low on silicon, on average, and 0.5 eV too high on germanium. Barriers for holes were 0.7 eV too high on average, and Al₂O₃'s and HfO₂'s on silicon 0.9 to 2.3 eV too high. Nine of the alloy channels weren't compared, SiGe among them. The channel's gap, which the barrier for electrons subtracts, is unchecked, as are the density, the permittivity and the bonds.", "properties": {}}, "caveats": ["The potential feels no long-range field, and it sets where the ions near the interface end up, and so the interface's dipole. Melting eight pairs again in r²SCAN moved their mean barriers by up to 0.7 eV, and the standard errors leave that out.", "A stack has a gap if r²SCAN gives it over 0.3 eV at its one k-point. The others are averaged in, and the mean is unsound if they are the majority.", "By our own rule, a cell is partly crystallised if its cations' strongest Bragg peak is over half a perfect crystal's. Glassy ones have 0.15 to 0.4 of it, and some lie between.", "The hybrid's gaps of these glasses can miss those of real films by about 2 eV either way. Silica's is 9.9 eV against a measured 8.9 (Afanas'ev and Stesmans, 2000)."], "caution": "Some of these results are doubtful; see the notes after them.", "this_stack": {"electron_barrier_ev": 3.25, "hole_barrier_ev": 2.598, "r2scan_gap_at_one_k_point_ev": 1.013}, "mean_of_all_stacks": {"electron_barrier_ev": 2.95, "hole_barrier_ev": 2.897, "percent_with_a_gap": 100.0}, "partly_crystallised": false, "strongest_bragg_peak_of_the_cations": 0.144, "mean_atom_of_the_channel_faces": {"bonds_to_insulator_anions": 2.062, "bonds_to_insulator_cations": 0.125, "bonds_along_the_face": 0.0, "share_with_under_four_bonds": 0.062}, "largest_force_left_ev_angstrom": 0.542, "quench_ps": 14.1, "structure_from_learned_potential": {"lattice_angstrom": [[12.697, 0.0, 0.0], [0.0, 12.697, 0.0], [0.0, 0.0, 34.931]], "sites_fractional": [["Ga", 0.036, 0.0311, 0.4522], ["In", 0.244, 0.2372, 0.4598], ["Ga", 0.0465, 0.5428, 0.4435], ["In", 0.2397, 0.7197, 0.4412], ["Ga", 0.5543, 0.0346, 0.4597], ["In", 0.757, 0.2674, 0.448], ["Ga", 0.5841, 0.5526, 0.4785], ["In", 0.7554, 0.7741, 0.4488], ["Sb", 0.1296, 0.376, 0.4105], ["Sb", 0.3997, 0.1317, 0.4156], ["Sb", 0.1221, 0.8813, 0.4058], ["Sb", 0.4079, 0.6117, 0.4105], ["Sb", 0.6123, 0.4088, 0.4179], ["Sb", 0.8967, 0.1342, 0.4088], ["Sb", 0.6158, 0.8912, 0.406], ["Sb", 0.891, 0.638, 0.4081], ["Ga", 0.0064, 0.2558, 0.3627], ["In", 0.263, 0.0094, 0.3647], ["Ga", 0.0061, 0.7594, 0.3612], ["In", 0.2611, 0.5093, 0.3634], ["Ga", 0.5024, 0.2604, 0.3668], ["In", 0.7595, 0.0092, 0.363], ["Ga", 0.4953, 0.7492, 0.3632], ["In", 0.7526, 0.504, 0.3648], ["Sb", 0.1164, 0.125, 0.3181], ["Sb", 0.3836, 0.375, 0.3181], ["Sb", 0.1164, 0.625, 0.3181], ["Sb", 0.3836, 0.875, 0.3181], ["Sb", 0.6164, 0.125, 0.3181], ["Sb", 0.8836, 0.375, 0.3181], ["Sb", 0.6164, 0.625, 0.3181], ["Sb", 0.8836, 0.875, 0.3181], ["Ga", 0.0, 0.0, 0.2726], ["In", 0.25, 0.25, 0.2726], ["Ga", 0.0, 0.5, 0.2726], ["In", 0.25, 0.75, 0.2726], ["Ga", 0.5, 0.0, 0.2726], ["In", 0.75, 0.25, 0.2726], ["Ga", 0.5, 0.5, 0.2726], ["In", 0.75, 0.75, 0.2726], ["Sb", 0.1164, 0.375, 0.2272], ["Sb", 0.3836, 0.125, 0.2272], ["Sb", 0.1164, 0.875, 0.2272], ["Sb", 0.3836, 0.625, 0.2272], ["Sb", 0.6164, 0.375, 0.2272], ["Sb", 0.8836, 0.125, 0.2272], ["Sb", 0.6164, 0.875, 0.2272], ["Sb", 0.8836, 0.625, 0.2272], ["Ga", 0.0, 0.25, 0.1817], ["In", 0.25, 0.0, 0.1817], ["Ga", 0.0, 0.75, 0.1817], ["In", 0.25, 0.5, 0.1817], ["Ga", 0.5, 0.25, 0.1817], ["In", 0.75, 0.0, 0.1817], ["Ga", 0.5, 0.75, 0.1817], ["In", 0.75, 0.5, 0.1817], ["Sb", 0.1164, 0.125, 0.1363], ["Sb", 0.3836, 0.375, 0.1363], ["Sb", 0.1164, 0.625, 0.1363], ["Sb", 0.3836, 0.875, 0.1363], ["Sb", 0.6164, 0.125, 0.1363], ["Sb", 0.8836, 0.375, 0.1363], ["Sb", 0.6164, 0.625, 0.1363], ["Sb", 0.8836, 0.875, 0.1363], ["Ga", 0.9986, 0.9995, 0.0889], ["In", 0.2505, 0.2494, 0.0908], ["Ga", 0.002, 0.4987, 0.0923], ["In", 0.2426, 0.7556, 0.0894], ["Ga", 0.4998, 0.0033, 0.0919], ["In", 0.7562, 0.2427, 0.0893], ["Ga", 0.4975, 0.4988, 0.0939], ["In", 0.7501, 0.7531, 0.093], ["Sb", 0.1236, 0.3835, 0.0457], ["Sb", 0.3756, 0.1145, 0.0444], ["Sb", 0.1034, 0.866, 0.0394], ["Sb", 0.3832, 0.6215, 0.0494], ["Sb", 0.6004, 0.3656, 0.0485], ["Sb", 0.8818, 0.1146, 0.0395], ["Sb", 0.6359, 0.8952, 0.0482], ["Sb", 0.8768, 0.6203, 0.0495], ["Ga", 0.0263, 0.2418, 0.003], ["In", 0.2212, 0.0142, 0.9972], ["Ga", 0.9656, 0.7396, 0.9973], ["In", 0.2854, 0.4761, 0.0007], ["Ga", 0.4705, 0.256, 0.9996], ["In", 0.7691, 0.9474, 0.9821], ["Ga", 0.5236, 0.7438, 0.0173], ["In", 0.7063, 0.5296, 0.0123], ["O", 0.4786, 0.414, 0.551], ["O", 0.8572, 0.9518, 0.7941], ["Al", 0.7349, 0.4505, 0.9184], ["O", 0.2276, 0.719, 0.9023], ["La", 0.0768, 0.1616, 0.9185], ["O", 0.1868, 0.5091, 0.6376], ["O", 0.7088, 0.3145, 0.9081], ["O", 0.1245, 0.1434, 0.9836], ["O", 0.1527, 0.8532, 0.5926], ["O", 0.6962, 0.6763, 0.6464], ["O", 0.0436, 0.595, 0.87], ["O", 0.9771, 0.3876, 0.6172], ["O", 0.8597, 0.936, 0.8849], ["Al", 0.2892, 0.7065, 0.5835], ["La", 0.8716, 0.3908, 0.5533], ["O", 0.7745, 0.6346, 0.7296], ["O", 0.8853, 0.8369, 0.9698], ["O", 0.1283, 0.1214, 0.4775], ["O", 0.4784, 0.8876, 0.8962], ["O", 0.9994, 0.9457, 0.4917], ["La", 0.2608, 0.1683, 0.8379], ["Al", 0.0855, 0.0852, 0.6564], ["O", 0.0925, 0.9402, 0.7778], ["La", 0.1592, 0.8578, 0.5254], ["La", 0.4822, 0.7973, 0.7811], ["O", 0.3782, 0.5954, 0.5824], ["O", 0.3315, 0.2112, 0.7212], ["O", 0.4656, 0.809, 0.975], ["Al", 0.6937, 0.2203, 0.5917], ["O", 0.4489, 0.1779, 0.811], ["O", 0.4407, 0.0856, 0.5943], ["La", 0.8543, 0.7398, 0.6753], ["Al", 0.1509, 0.5566, 0.5266], ["O", 0.6412, 0.6877, 0.4789], ["O", 0.1289, 0.6142, 0.4778], ["La", 0.9091, 0.7688, 0.9062], ["Al", 0.3885, 0.5189, 0.5395], ["O", 0.4773, 0.3805, 0.8835], ["La", 0.232, 0.367, 0.7481], ["O", 0.8536, 0.4786, 0.894], ["La", 0.7318, 0.2461, 0.9696], ["O", 0.3372, 0.9554, 0.677], ["Al", 0.2882, 0.5966, 0.9098], ["O", 0.8317, 0.1165, 0.7312], ["La", 0.6043, 0.9482, 0.6931], ["La", 0.6041, 0.591, 0.7091], ["O", 0.1552, 0.0459, 0.871], ["O", 0.6793, 0.5038, 0.5159], ["O", 0.472, 0.6186, 0.6656], ["La", 0.2991, 0.9536, 0.6095], ["Al", 0.7177, 0.5547, 0.6223], ["O", 0.5558, 0.8968, 0.6323], ["O", 0.1761, 0.668, 0.5567], ["O", 0.9701, 0.7829, 0.7337], ["O", 0.8265, 0.5547, 0.5898], ["O", 0.0573, 0.8184, 0.8631], ["O", 0.5995, 0.2494, 0.6269], ["La", 0.021, 0.5746, 0.6128], ["O", 0.3743, 0.1859, 0.8891], ["La", 0.3164, 0.3493, 0.912], ["O", 0.309, 0.4692, 0.6988], ["O", 0.3425, 0.3007, 0.6099], ["La", 0.4247, 0.1744, 0.655], ["O", 0.7526, 0.445, 0.8113], ["Al", 0.8201, 0.0636, 0.8998], ["O", 0.9213, 0.1479, 0.8853], ["O", 0.1026, 0.4548, 0.7151], ["O", 0.3334, 0.4807, 0.7944], ["O", 0.5203, 0.3445, 0.6869], ["La", 0.574, 0.7198, 0.9304], ["O", 0.7038, 0.2841, 0.7484], ["O", 0.0685, 0.1895, 0.5593], ["O", 0.3613, 0.8101, 0.5595], ["O", 0.2019, 0.1258, 0.6329], ["La", 0.4996, 0.2309, 0.7439], ["O", 0.8037, 0.0316, 0.5266], ["O", 0.9973, 0.1921, 0.646], ["Al", 0.7271, 0.142, 0.5131], ["O", 0.2698, 0.2246, 0.5196], ["O", 0.7039, 0.0844, 0.8736], ["O", 0.7757, 0.882, 0.7137], ["O", 0.2936, 0.8131, 0.4842], ["O", 0.2167, 0.0168, 0.5456], ["Al", 0.8862, 0.9209, 0.5186], ["O", 0.544, 0.4068, 0.7771], ["Al", 0.0035, 0.5326, 0.8248], ["Al", 0.8218, 0.252, 0.7238], ["O", 0.3486, 0.9907, 0.8289], ["La", 0.9107, 0.0823, 0.5876], ["La", 0.3906, 0.4664, 0.6415], ["O", 0.4275, 0.5948, 0.9127], ["O", 0.0327, 0.4985, 0.5437], ["O", 0.6542, 0.9033, 0.941], ["O", 0.4504, 0.0116, 0.7554], ["La", 0.2709, 0.0146, 0.7338], ["La", 0.7386, 0.6787, 0.5418], ["La", 0.5221, 0.7241, 0.6124], ["La", 0.4659, 0.7932, 0.5053], ["O", 0.6294, 0.1681, 0.5483], ["O", 0.556, 0.1206, 0.6953], ["O", 0.1925, 0.664, 0.7066], ["Al", 0.6687, 0.3583, 0.7894], ["O", 0.6351, 0.5355, 0.902], ["O", 0.5585, 0.1864, 0.9649], ["La", 0.7472, 0.0988, 0.7911], ["O", 0.1194, 0.5291, 0.796], ["La", 0.8391, 0.307, 0.8557], ["La", 0.2889, 0.9071, 0.8853], ["O", 0.5354, 0.7945, 0.7208], ["O", 0.4868, 0.6217, 0.7616], ["La", 0.9368, 0.5145, 0.7338], ["O", 0.2636, 0.479, 0.5263], ["Al", 0.1877, 0.5347, 0.6879], ["O", 0.9651, 0.7516, 0.6228], ["Al", 0.4598, 0.0398, 0.8042], ["Al", 0.0219, 0.8649, 0.6056], ["Al", 0.1635, 0.133, 0.5282], ["O", 0.2202, 0.6899, 0.8248], ["O", 0.1305, 0.2514, 0.7874], ["O", 0.9735, 0.3951, 0.8212], ["O", 0.6797, 0.4653, 0.6574], ["Al", 0.2387, 0.5484, 0.822], ["O", 0.5228, 0.5627, 0.8366], ["O", 0.585, 0.9874, 0.814], ["O", 0.8072, 0.2551, 0.5055], ["O", 0.3212, 0.7591, 0.6288], ["O", 0.9922, 0.3108, 0.9567], ["O", 0.4633, 0.5906, 0.5053], ["La", 0.4289, 0.2319, 0.5552], ["O", 0.1035, 0.0497, 0.7035], ["O", 0.2992, 0.983, 0.9456], ["O", 0.0102, 0.9805, 0.6344], ["O", 0.9081, 0.6188, 0.8042], ["O", 0.6179, 0.6539, 0.99], ["O", 0.8016, 0.0846, 0.9492], ["La", 0.6603, 0.9013, 0.8663], ["Al", 0.6455, 0.3328, 0.6638], ["Al", 0.1345, 0.7041, 0.8649], ["O", 0.658, 0.764, 0.8116], ["Al", 0.6104, 0.4542, 0.5565], ["O", 0.9382, 0.5765, 0.6743], ["O", 0.3005, 0.8283, 0.7513], ["Al", 0.4685, 0.515, 0.7928], ["O", 0.6091, 0.7922, 0.5565], ["La", 0.4871, 0.9792, 0.955], ["La", 0.601, 0.9846, 0.5751], ["O", 0.733, 0.0781, 0.6046], ["O", 0.9905, 0.6505, 0.9555], ["O", 0.8355, 0.2493, 0.5975], ["O", 0.6628, 0.1302, 0.4681], ["O", 0.5253, 0.9727, 0.5053], ["O", 0.795, 0.2932, 0.6752], ["O", 0.6155, 0.5662, 0.5867], ["La", 0.1364, 0.7536, 0.7646], ["La", 0.5515, 0.2155, 0.8726], ["O", 0.6738, 0.2535, 0.8231], ["O", 0.2256, 0.5149, 0.9457], ["O", 0.3735, 0.3473, 0.9784], ["O", 0.6945, 0.3591, 0.573], ["O", 0.167, 0.2788, 0.8853], ["Al", 0.8999, 0.2907, 0.6401], ["Al", 0.9953, 0.2847, 0.7883], ["La", 0.9547, 0.9767, 0.7306], ["La", 0.8095, 0.7763, 0.7709], ["La", 0.3508, 0.7552, 0.6922], ["Al", 0.5063, 0.5126, 0.8828], ["O", 0.9469, 0.9019, 0.564], ["O", 0.7381, 0.7327, 0.8893], ["O", 0.2631, 0.5124, 0.8701], ["O", 0.9095, 0.1867, 0.8075], ["La", 0.7206, 0.6012, 0.8396], ["O", 0.8205, 0.8088, 0.5024], ["La", 0.1478, 0.2913, 0.6072], ["O", 0.7594, 0.4386, 0.967], ["La", 0.0181, 0.4886, 0.9301], ["La", 0.005, 0.9853, 0.835], ["O", 0.9286, 0.3234, 0.7443]]}, "structure_after_r2scan": {"lattice_angstrom": [[12.697, 0.0, 0.0], [0.0, 12.697, 0.0], [0.0, 0.0, 34.931]], "sites_fractional": [["Ga", 0.0273, 0.0138, 0.4494], ["In", 0.2275, 0.2279, 0.4612], ["Ga", 0.0258, 0.5303, 0.4523], ["In", 0.2298, 0.7112, 0.4401], ["Ga", 0.5373, 0.0232, 0.4581], ["In", 0.7439, 0.2464, 0.4455], ["Ga", 0.5592, 0.5467, 0.4759], ["In", 0.7402, 0.7627, 0.4485], ["Sb", 0.1184, 0.3728, 0.4133], ["Sb", 0.3903, 0.1333, 0.416], ["Sb", 0.1198, 0.8733, 0.4032], ["Sb", 0.4022, 0.6108, 0.409], ["Sb", 0.6077, 0.3947, 0.4163], ["Sb", 0.8935, 0.1276, 0.4069], ["Sb", 0.6096, 0.8854, 0.4046], ["Sb", 0.8841, 0.6324, 0.4096], ["Ga", 0.0035, 0.2541, 0.3627], ["In", 0.2613, 0.0075, 0.3649], ["Ga", 0.0002, 0.7525, 0.3611], ["In", 0.2539, 0.5013, 0.3646], ["Ga", 0.5003, 0.2576, 0.3666], ["In", 0.7549, 0.0042, 0.3628], ["Ga", 0.4938, 0.7473, 0.3625], ["In", 0.7485, 0.4982, 0.3653], ["Sb", 0.1164, 0.125, 0.3181], ["Sb", 0.3836, 0.375, 0.3181], ["Sb", 0.1164, 0.625, 0.3181], ["Sb", 0.3836, 0.875, 0.3181], ["Sb", 0.6164, 0.125, 0.3181], ["Sb", 0.8836, 0.375, 0.3181], ["Sb", 0.6164, 0.625, 0.3181], ["Sb", 0.8836, 0.875, 0.3181], ["Ga", 0.0, 0.0, 0.2726], ["In", 0.25, 0.25, 0.2726], ["Ga", 0.0, 0.5, 0.2726], ["In", 0.25, 0.75, 0.2726], ["Ga", 0.5, 0.0, 0.2726], ["In", 0.75, 0.25, 0.2726], ["Ga", 0.5, 0.5, 0.2726], ["In", 0.75, 0.75, 0.2726], ["Sb", 0.1164, 0.375, 0.2272], ["Sb", 0.3836, 0.125, 0.2272], ["Sb", 0.1164, 0.875, 0.2272], ["Sb", 0.3836, 0.625, 0.2272], ["Sb", 0.6164, 0.375, 0.2272], ["Sb", 0.8836, 0.125, 0.2272], ["Sb", 0.6164, 0.875, 0.2272], ["Sb", 0.8836, 0.625, 0.2272], ["Ga", 0.0, 0.25, 0.1817], ["In", 0.25, 0.0, 0.1817], ["Ga", 0.0, 0.75, 0.1817], ["In", 0.25, 0.5, 0.1817], ["Ga", 0.5, 0.25, 0.1817], ["In", 0.75, 0.0, 0.1817], ["Ga", 0.5, 0.75, 0.1817], ["In", 0.75, 0.5, 0.1817], ["Sb", 0.1164, 0.125, 0.1363], ["Sb", 0.3836, 0.375, 0.1363], ["Sb", 0.1164, 0.625, 0.1363], ["Sb", 0.3836, 0.875, 0.1363], ["Sb", 0.6164, 0.125, 0.1363], ["Sb", 0.8836, 0.375, 0.1363], ["Sb", 0.6164, 0.625, 0.1363], ["Sb", 0.8836, 0.875, 0.1363], ["Ga", 0.9978, 0.9994, 0.0877], ["In", 0.2495, 0.2495, 0.0909], ["Ga", 0.0022, 0.4982, 0.0918], ["In", 0.2426, 0.7548, 0.0885], ["Ga", 0.5006, 0.002, 0.0914], ["In", 0.757, 0.2421, 0.0888], ["Ga", 0.4964, 0.4993, 0.0934], ["In", 0.7522, 0.7512, 0.0924], ["Sb", 0.1235, 0.3826, 0.0456], ["Sb", 0.3721, 0.1117, 0.0454], ["Sb", 0.1004, 0.8622, 0.0382], ["Sb", 0.3824, 0.6199, 0.0479], ["Sb", 0.5994, 0.3648, 0.0486], ["Sb", 0.88, 0.1143, 0.039], ["Sb", 0.6336, 0.8901, 0.0477], ["Sb", 0.8743, 0.6149, 0.0478], ["Ga", 0.0254, 0.2403, 0.003], ["In", 0.2193, 0.0118, 0.9968], ["Ga", 0.9611, 0.7333, 0.9945], ["In", 0.2819, 0.4751, 0.9989], ["Ga", 0.4657, 0.2538, 0.0011], ["In", 0.7598, 0.9389, 0.9805], ["Ga", 0.5214, 0.7424, 0.0149], ["In", 0.7013, 0.5275, 0.0098], ["O", 0.458, 0.4019, 0.5474], ["O", 0.8187, 0.9404, 0.7978], ["Al", 0.7254, 0.448, 0.9148], ["O", 0.219, 0.7096, 0.8965], ["La", 0.0684, 0.1548, 0.9183], ["O", 0.1591, 0.4992, 0.6368], ["O", 0.6953, 0.3133, 0.9044], ["O", 0.1212, 0.1397, 0.9835], ["O", 0.1417, 0.8253, 0.5945], ["O", 0.6815, 0.6659, 0.6384], ["O", 0.0404, 0.5748, 0.8643], ["O", 0.9643, 0.3725, 0.6094], ["O", 0.856, 0.9394, 0.8852], ["Al", 0.2606, 0.6953, 0.5867], ["La", 0.8525, 0.3759, 0.5473], ["O", 0.7466, 0.6187, 0.728], ["O", 0.8805, 0.8325, 0.9688], ["O", 0.1172, 0.105, 0.4752], ["O", 0.4699, 0.8829, 0.8935], ["O", 0.9858, 0.9265, 0.4875], ["La", 0.2434, 0.1623, 0.8359], ["Al", 0.0719, 0.0706, 0.6519], ["O", 0.0595, 0.931, 0.7742], ["La", 0.1406, 0.8381, 0.5255], ["La", 0.448, 0.7895, 0.7781], ["O", 0.3512, 0.581, 0.5821], ["O", 0.3187, 0.2156, 0.7165], ["O", 0.4623, 0.8092, 0.9735], ["Al", 0.6773, 0.2076, 0.589], ["O", 0.416, 0.1726, 0.8027], ["O", 0.4213, 0.0733, 0.5912], ["La", 0.8283, 0.727, 0.6719], ["Al", 0.1348, 0.5453, 0.5234], ["O", 0.6189, 0.6804, 0.4762], ["O", 0.1229, 0.6144, 0.4763], ["La", 0.9015, 0.7677, 0.9036], ["Al", 0.3679, 0.5081, 0.5384], ["O", 0.4723, 0.3743, 0.8815], ["La", 0.2096, 0.3596, 0.7477], ["O", 0.8467, 0.4688, 0.8916], ["La", 0.7178, 0.2422, 0.9642], ["O", 0.3455, 0.9895, 0.6744], ["Al", 0.2839, 0.5905, 0.9074], ["O", 0.8132, 0.1068, 0.7269], ["La", 0.5557, 0.9404, 0.6926], ["La", 0.5835, 0.547, 0.7071], ["O", 0.1381, 0.0372, 0.8695], ["O", 0.6556, 0.492, 0.5115], ["O", 0.4612, 0.5906, 0.6629], ["La", 0.2915, 0.9389, 0.6091], ["Al", 0.7014, 0.5408, 0.6173], ["O", 0.5199, 0.8874, 0.6285], ["O", 0.151, 0.647, 0.5579], ["O", 0.9367, 0.7863, 0.7284], ["O", 0.8089, 0.5399, 0.584], ["O", 0.0436, 0.8023, 0.8578], ["O", 0.5869, 0.2367, 0.6258], ["La", 0.9962, 0.5631, 0.6108], ["O", 0.3711, 0.1757, 0.8861], ["La", 0.3157, 0.3381, 0.9114], ["O", 0.2829, 0.4846, 0.6987], ["O", 0.3226, 0.2893, 0.6077], ["La", 0.4019, 0.1632, 0.655], ["O", 0.7514, 0.4513, 0.8054], ["Al", 0.8127, 0.0641, 0.9012], ["O", 0.9076, 0.1575, 0.8884], ["O", 0.0754, 0.4375, 0.7146], ["O", 0.3336, 0.4542, 0.794], ["O", 0.5154, 0.3554, 0.6854], ["La", 0.566, 0.7203, 0.9276], ["O", 0.698, 0.2957, 0.7403], ["O", 0.046, 0.1675, 0.5552], ["O", 0.337, 0.793, 0.5605], ["O", 0.1854, 0.1076, 0.6271], ["La", 0.484, 0.2467, 0.7417], ["O", 0.792, 0.0147, 0.5246], ["O", 0.9841, 0.1777, 0.6415], ["Al", 0.7129, 0.124, 0.5114], ["O", 0.2487, 0.2079, 0.5206], ["O", 0.6941, 0.0885, 0.8775], ["O", 0.7346, 0.8745, 0.7119], ["O", 0.2769, 0.8062, 0.4833], ["O", 0.197, 0.9959, 0.545], ["Al", 0.8759, 0.9055, 0.5165], ["O", 0.5494, 0.423, 0.7695], ["Al", 0.0083, 0.5087, 0.8188], ["Al", 0.8114, 0.2416, 0.7183], ["O", 0.3316, 0.9803, 0.8257], ["La", 0.8929, 0.0652, 0.5856], ["La", 0.3566, 0.4568, 0.6385], ["O", 0.4234, 0.5935, 0.9109], ["O", 0.0086, 0.4852, 0.5271], ["O", 0.6494, 0.8974, 0.9377], ["O", 0.4417, 0.9743, 0.7565], ["La", 0.2576, 0.0009, 0.731], ["La", 0.7149, 0.6658, 0.5401], ["La", 0.5012, 0.7093, 0.6127], ["La", 0.4458, 0.7839, 0.5063], ["O", 0.6135, 0.1531, 0.5455], ["O", 0.5374, 0.1241, 0.7002], ["O", 0.1453, 0.6518, 0.706], ["Al", 0.6693, 0.3639, 0.7828], ["O", 0.6278, 0.5346, 0.8971], ["O", 0.5478, 0.1798, 0.9659], ["La", 0.7292, 0.0937, 0.7853], ["O", 0.1293, 0.48, 0.7966], ["La", 0.8261, 0.299, 0.8526], ["La", 0.2763, 0.9025, 0.8833], ["O", 0.495, 0.7844, 0.7165], ["O", 0.4509, 0.6135, 0.7566], ["La", 0.9039, 0.4972, 0.7328], ["O", 0.2453, 0.4659, 0.5232], ["Al", 0.1505, 0.5233, 0.687], ["O", 0.94, 0.7402, 0.6196], ["Al", 0.4413, 0.0352, 0.8015], ["Al", 0.0092, 0.8486, 0.6044], ["Al", 0.1451, 0.1108, 0.5263], ["O", 0.2065, 0.6664, 0.8187], ["O", 0.1169, 0.2272, 0.7848], ["O", 0.9614, 0.3755, 0.817], ["O", 0.6791, 0.4518, 0.6536], ["Al", 0.2395, 0.5268, 0.8208], ["O", 0.5108, 0.5581, 0.8334], ["O", 0.569, 0.0219, 0.8195], ["O", 0.792, 0.2376, 0.5027], ["O", 0.3069, 0.7387, 0.6328], ["O", 0.9945, 0.3103, 0.9571], ["O", 0.4418, 0.5833, 0.5048], ["La", 0.4137, 0.218, 0.5534], ["O", 0.0945, 0.0356, 0.699], ["O", 0.29, 0.9793, 0.9441], ["O", 0.9943, 0.9637, 0.633], ["O", 0.9386, 0.6009, 0.7899], ["O", 0.6161, 0.6535, 0.9877], ["O", 0.7964, 0.0789, 0.9511], ["La", 0.6559, 0.9052, 0.8615], ["Al", 0.6357, 0.3225, 0.6609], ["Al", 0.1248, 0.6894, 0.8593], ["O", 0.627, 0.7664, 0.8088], ["Al", 0.5906, 0.4396, 0.5527], ["O", 0.9181, 0.567, 0.6709], ["O", 0.2673, 0.8174, 0.7452], ["Al", 0.4575, 0.511, 0.7897], ["O", 0.587, 0.7806, 0.5555], ["La", 0.4805, 0.9793, 0.9501], ["La", 0.5816, 0.9717, 0.574], ["O", 0.7161, 0.0651, 0.6017], ["O", 0.9833, 0.6462, 0.9523], ["O", 0.8196, 0.2355, 0.5927], ["O", 0.6519, 0.1119, 0.4657], ["O", 0.5074, 0.9619, 0.5033], ["O", 0.7877, 0.2803, 0.67], ["O", 0.5954, 0.5497, 0.5834], ["La", 0.0971, 0.7416, 0.7617], ["La", 0.5418, 0.2055, 0.8649], ["O", 0.6619, 0.2566, 0.8151], ["O", 0.2243, 0.5107, 0.9442], ["O", 0.3705, 0.3447, 0.9789], ["O", 0.6748, 0.344, 0.5685], ["O", 0.1623, 0.2707, 0.8854], ["Al", 0.8883, 0.2776, 0.6341], ["Al", 0.9823, 0.2629, 0.7853], ["La", 0.9389, 0.9699, 0.7246], ["La", 0.7707, 0.7785, 0.7638], ["La", 0.3277, 0.6974, 0.6969], ["Al", 0.4961, 0.5077, 0.8802], ["O", 0.9451, 0.8881, 0.5605], ["O", 0.7338, 0.7323, 0.8827], ["O", 0.2689, 0.5007, 0.8691], ["O", 0.8978, 0.1654, 0.8062], ["La", 0.6988, 0.6022, 0.8353], ["O", 0.8068, 0.7933, 0.502], ["La", 0.1322, 0.2703, 0.6002], ["O", 0.7453, 0.4366, 0.9637], ["La", 0.0107, 0.4812, 0.9263], ["La", 0.9846, 0.9806, 0.8312], ["O", 0.9179, 0.3017, 0.7419]]}, "definitions": "The barrier for holes is the channel's valence edge less the insulator's, and that for electrons is the insulator's conduction edge less the channel's. By our own rule, the glass's valence edge passes over one filled level for every 20 anions, which in oxides usually puts it 0.2 to 0.7 eV under the highest, and with nitrogen can put it further. Its conduction edge passes over up to as many empty levels that are spread over fewer than ten atoms.", "notes_on_the_results": {"caveats": ["The channel has next to no gap in this calculation, and any that the real one has would lower the barrier for electrons."]}, "run_times": ["r²SCAN and HSE06 on the channel's crystal in our DFT code (8 atoms): 296 s on 16 vCPUs (Intel Xeon).", "melt, quench and vibrations of the glass with PET-MAD, 6 runs (100 atoms): 806 to 864 s each on 4 vCPUs (Intel Xeon).", "r²SCAN relaxation of the glass in our DFT code, 6 runs (100 atoms): 93 to 363 s each on 16 vCPUs (AMD EPYC, Intel Xeon).", "levels of the glass in our DFT code, once with HSE06 and twice with dielectric-dependent PBE0, 6 runs (100 atoms): 216 to 385 s each on 16 vCPUs (AMD EPYC).", "melt and quench of the insulator on the channel with PET-MAD, 10 runs (265 atoms): 784 to 1,376 s each on 16 vCPUs (AMD EPYC, Intel Xeon).", "r²SCAN relaxation of the stack in our DFT code, 10 runs (265 atoms): 485 to 908 s each on 16 vCPUs (AMD EPYC, Intel Xeon)."]}